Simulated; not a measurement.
{"formula": "Mg2NbNi3Sb3", "space_group": "Cc", "property": "Bader charges", "method": {"name": "r²SCAN, with Bader's analysis of the density", "program": "our DFT code", "known_error": "In our tests on over 100 crystals, our DFT code's and VASP's mean charges of an element differed by 0.01 e in the median, and by about 0.3 e at most, in perchlorates, where our DFT code's match a calculation with all the electrons."}, "notes": ["Sites are numbered by element in the order of the structure's list, and are given only where an element's atoms differ by 0.05 e or more.", "A Bader charge is not an oxidation state: in a salt it's usually smaller, and in an alloy it also counts how the atoms share the space.", "Our own script averages the atoms' charges, and gives any maximum of the density on a bond between two like atoms of a non-metal or metalloid to those atoms.", "The values leave out spin–orbit coupling."], "caution": "The crystal's structure or ground state is in some doubt; see the notes after the results.", "values": {"mean_charges_e": {"Mg": 1.62, "Nb": 1.21, "Ni": -0.86, "Sb": -0.62}, "charges_of_unlike_sites_e": {"Ni1": -0.88, "Ni2": -0.88, "Ni3": -0.81}, "mean_basin_volumes_Å3": {"Mg": 5.9, "Nb": 15.4, "Ni": 16.9, "Sb": 28.1}}, "structure": {"cell": {"a": 7.361, "b": 12.738, "c": 7.344, "beta": 109.42}, "sites": [["Mg", "4a", 0, 0.0835, 0], ["Mg", "4a", 0.0048, 0.2507, 0.5004], ["Nb", "4a", 0.0059, 0.4169, 0.004], ["Ni", "4a", 0.3628, 0.4162, 0.1212], ["Ni", "4a", 0.3844, 0.2416, 0.6216], ["Ni", "4a", 0.3881, 0.0762, 0.1369], ["Sb", "4a", 0.2465, 0.0839, 0.7541], ["Sb", "4a", 0.2548, 0.2477, 0.2506], ["Sb", "4a", 0.258, 0.4131, 0.7489]], "relaxed_in": "r²SCAN", "starting_structure": "a calculated one from the Open Quantum Materials Database"}, "ground_state": {"method": "r²SCAN", "program": "our DFT code", "energy_above_hull_meV_per_atom": 0, "magnetic_order": "none"}, "notes_on_the_results": {"notes": ["The remaining notes are on the crystal's structure and ground state.", "Without spin–orbit coupling, a narrow gap in r²SCAN of a compound of Sb, Te, Hg or Tl can be too wide as well as too narrow."]}, "run_times": {"this_property": ["Our DFT code, r²SCAN single point with Bader charges (18 atoms, 5×5×5 k-mesh): 47 s on 16 vCPUs (AMD EPYC)."]}}